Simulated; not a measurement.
{"material": "amorphous La₀.₆Si₀.₄O₁.₄₆N₀.₁₆ on 4H-SiC", "family": "amorphous insulators on GaN and silicon carbide", "design": {"channel": "4H-SiC", "host": "La", "guest": "Si", "share": 0.4, "nitrogen": 0.1}, "what": "one periodic stack of amorphous La₀.₆Si₀.₄O₁.₄₆N₀.₁₆ and 4H-SiC(0001), with two interfaces", "formula": "La21C120H24N7O61Si134", "method": "Quenched from the melt with the learned potential PET-MAD, and partly relaxed in r²SCAN with the channel's inner planes held. The barriers use this stack's line-up, HSE06 edges for the channel, and dielectric-dependent PBE0 edges for the vibrating glass. The channel is two mirrored halves, whose backs are capped with hydrogen and face each other across a gap.", "check_against_measurements": {"summary": "Barriers for holes were compared with 18 photoemission values from three groups, mostly of simple oxides on GaN. A change of insulator within one group's values was 0.63 eV off, against 1.03 eV for predicting no change, but among the metal oxides alone it was hardly better than predicting no change. Barriers for electrons failed the same check (1.6 eV off, no better than no change), and oxynitrides, the interface's own dipole and the other properties are unchecked.", "properties": {"barrier for holes": {"bar": "missed, with an error in a change of 0.63 eV, where 0.5 was allowed and predicting no change gives 1.03", "least_change_taken_as_resolved": "0.65 eV"}}, "failed": {"barrier for electrons": "an error in a change of 1.63 eV, against a bar of 0.50 and 1.60 for predicting no change"}}, "known_limit": "Against 12 measured cases on GaN and SiC, ten of this method's conduction edges were within about 0.8 eV, as often high as low. MgO's was about 3 eV too low, and that of an oxide of Al and Ti 1.5 eV too high. So a change in the barrier for electrons between insulators was no better than predicting none.", "caveats": ["By our own rule, a cell is partly crystallised if its cations' strongest Bragg peak is over half a perfect crystal's. Glassy ones have 0.15 to 0.4 of it, and some lie between.", "The hybrid's gaps of these glasses can miss those of real films by about 2 eV either way. Silica's is 9.9 eV against a measured 8.9 (Afanas'ev and Stesmans, 2000), and MgO's barriers on GaN are 2.3 eV for holes and 0.1 for electrons, against a measured 1.2 and 2.8 (Supardan and colleagues, 2019)."], "quench_ps": 13.8, "partly_crystallised": false, "strongest_bragg_peak_of_the_cations": 0.244, "barriers_ev": {"electrons": 1.276, "holes": 0.937}, "r2scan_gap_at_one_k_point_ev": 2.798, "largest_force_left_ev_angstrom": 0.055, "structure_from_learned_potential": {"lattice_angstrom": [[9.228, 5.328, 0.0], [-9.228, 5.328, 0.0], [0.0, 0.0, 45.345]], "sites_fractional": [["Si", 0.0032, 0.4991, 0.6047], ["Si", 0.1679, 0.8406, 0.6037], ["Si", 0.0055, 0.0007, 0.6044], ["Si", 0.1672, 0.3336, 0.6023], ["Si", 0.3372, 0.6652, 0.6058], ["Si", 0.3368, 0.169, 0.6028], ["Si", 0.5037, 0.5022, 0.6033], ["Si", 0.6702, 0.8338, 0.6035], ["Si", 0.498, 0.9959, 0.6053], ["Si", 0.6681, 0.3321, 0.6062], ["Si", 0.834, 0.6658, 0.6034], ["Si", 0.8345, 0.1666, 0.6067], ["C", 0.1698, 0.6703, 0.5924], ["C", 0.3353, 0.0018, 0.5898], ["C", 0.1685, 0.167, 0.5899], ["C", 0.3358, 0.4998, 0.5905], ["C", 0.5019, 0.8315, 0.591], ["C", 0.5032, 0.3355, 0.5909], ["C", 0.6685, 0.667, 0.5894], ["C", 0.8373, 0.0014, 0.5918], ["C", 0.6669, 0.1644, 0.5918], ["C", 0.8359, 0.4995, 0.5916], ["C", 0.9996, 0.8331, 0.5901], ["C", 0.9998, 0.3327, 0.5899], ["Si", 0.1672, 0.6674, 0.5494], ["Si", 0.334, 0.0003, 0.5485], ["Si", 0.1666, 0.1665, 0.5483], ["Si", 0.3339, 0.5003, 0.5486], ["Si", 0.5002, 0.833, 0.5491], ["Si", 0.5007, 0.3336, 0.5488], ["Si", 0.6667, 0.6667, 0.5482], ["Si", 0.834, 0.0007, 0.5492], ["Si", 0.6669, 0.1662, 0.5497], ["Si", 0.8338, 0.4994, 0.5492], ["Si", 0.9997, 0.8332, 0.5485], ["Si", 0.9991, 0.3329, 0.5486], ["C", 0.1667, 0.5, 0.5351], ["C", 0.3333, 0.8333, 0.5351], ["C", 0.1667, 1.0, 0.5351], ["C", 0.3333, 0.3333, 0.5351], ["C", 0.5, 0.6667, 0.5351], ["C", 0.5, 0.1667, 0.5351], ["C", 0.6667, 0.5, 0.5351], ["C", 0.8333, 0.8333, 0.5351], ["C", 0.6667, 1.0, 0.5351], ["C", 0.8333, 0.3333, 0.5351], ["C", 0.0, 0.6667, 0.5351], ["C", 0.0, 0.1667, 0.5351], ["Si", 0.1667, 0.5, 0.4933], ["Si", 0.3333, 0.8333, 0.4933], ["Si", 0.1667, 1.0, 0.4933], ["Si", 0.3333, 0.3333, 0.4933], ["Si", 0.5, 0.6667, 0.4933], ["Si", 0.5, 0.1667, 0.4933], ["Si", 0.6667, 0.5, 0.4933], ["Si", 0.8333, 0.8333, 0.4933], ["Si", 0.6667, 1.0, 0.4933], ["Si", 0.8333, 0.3333, 0.4933], ["Si", 0.0, 0.6667, 0.4933], ["Si", 0.0, 0.1667, 0.4933], ["C", 0.1667, 0.6667, 0.4794], ["C", 0.3333, 0.0, 0.4794], ["C", 0.1667, 0.1667, 0.4794], ["C", 0.3333, 0.5, 0.4794], ["C", 0.5, 0.8333, 0.4794], ["C", 0.5, 0.3333, 0.4794], ["C", 0.6667, 0.6667, 0.4794], ["C", 0.8333, 0.0, 0.4794], ["C", 0.6667, 0.1667, 0.4794], ["C", 0.8333, 0.5, 0.4794], ["C", 0.0, 0.8333, 0.4794], ["C", 0.0, 0.3333, 0.4794], ["Si", 0.1667, 0.6667, 0.4378], ["Si", 0.3333, 0.0, 0.4378], ["Si", 0.1667, 0.1667, 0.4378], ["Si", 0.3333, 0.5, 0.4378], ["Si", 0.5, 0.8333, 0.4378], ["Si", 0.5, 0.3333, 0.4378], ["Si", 0.6667, 0.6667, 0.4378], ["Si", 0.8333, 0.0, 0.4378], ["Si", 0.6667, 0.1667, 0.4378], ["Si", 0.8333, 0.5, 0.4378], ["Si", 0.0, 0.8333, 0.4378], ["Si", 0.0, 0.3333, 0.4378], ["C", 1.0, 0.5, 0.424], ["C", 0.1667, 0.8333, 0.424], ["C", 0.0, 0.0, 0.424], ["C", 0.1667, 0.3333, 0.424], ["C", 0.3333, 0.6667, 0.424], ["C", 0.3333, 0.1667, 0.424], ["C", 0.5, 0.5, 0.424], ["C", 0.6667, 0.8333, 0.424], ["C", 0.5, 1.0, 0.424], ["C", 0.6667, 0.3333, 0.424], ["C", 0.8333, 0.6667, 0.424], ["C", 0.8333, 0.1667, 0.424], ["Si", 1.0, 0.5, 0.3822], ["Si", 0.1667, 0.8333, 0.3822], ["Si", 0.0, 0.0, 0.3822], ["Si", 0.1667, 0.3333, 0.3822], ["Si", 0.3333, 0.6667, 0.3822], ["Si", 0.3333, 0.1667, 0.3822], ["Si", 0.5, 0.5, 0.3822], ["Si", 0.6667, 0.8333, 0.3822], ["Si", 0.5, 1.0, 0.3822], ["Si", 0.6667, 0.3333, 0.3822], ["Si", 0.8333, 0.6667, 0.3822], ["Si", 0.8333, 0.1667, 0.3822], ["C", 0.1667, 0.6667, 0.3683], ["C", 0.3333, 0.0, 0.3683], ["C", 0.1667, 0.1667, 0.3683], ["C", 0.3333, 0.5, 0.3683], ["C", 0.5, 0.8333, 0.3683], ["C", 0.5, 0.3333, 0.3683], ["C", 0.6667, 0.6667, 0.3683], ["C", 0.8333, 0.0, 0.3683], ["C", 0.6667, 0.1667, 0.3683], ["C", 0.8333, 0.5, 0.3683], ["C", 0.0, 0.8333, 0.3683], ["C", 0.0, 0.3333, 0.3683], ["H", 0.1667, 0.6667, 0.3447], ["H", 0.3333, 0.0, 0.3447], ["H", 0.1667, 0.1667, 0.3447], ["H", 0.3333, 0.5, 0.3447], ["H", 0.5, 0.8333, 0.3447], ["H", 0.5, 0.3333, 0.3447], ["H", 0.6667, 0.6667, 0.3447], ["H", 0.8333, 0.0, 0.3447], ["H", 0.6667, 0.1667, 0.3447], ["H", 0.8333, 0.5, 0.3447], ["H", 0.0, 0.8333, 0.3447], ["H", 0.0, 0.3333, 0.3447], ["Si", 0.9945, 0.4977, 0.001], ["Si", 0.1655, 0.8392, 0.0014], ["Si", 0.0, 0.0013, 0.9996], ["Si", 0.1639, 0.335, 0.9985], ["Si", 0.333, 0.6685, 0.0008], ["Si", 0.3284, 0.1668, 0.9977], ["Si", 0.4977, 0.5021, 0.9972], ["Si", 0.6617, 0.8333, 0.0008], ["Si", 0.4988, 0.9999, 0.0047], ["Si", 0.6626, 0.3333, 0.9994], ["Si", 0.837, 0.668, 0.9999], ["Si", 0.8318, 0.1696, 0.001], ["C", 0.1639, 0.6677, 0.0123], ["C", 0.3321, 0.003, 0.0147], ["C", 0.1642, 0.1686, 0.0131], ["C", 0.3318, 0.5011, 0.0128], ["C", 0.4977, 0.8314, 0.0159], ["C", 0.4959, 0.3342, 0.0119], ["C", 0.6666, 0.6676, 0.0124], ["C", 0.8315, 0.0006, 0.0122], ["C", 0.6659, 0.1684, 0.015], ["C", 0.8305, 0.4995, 0.0143], ["C", 0.9991, 0.8361, 0.0146], ["C", 0.9988, 0.3343, 0.0142], ["Si", 0.166, 0.6666, 0.0555], ["Si", 0.3327, 0.0012, 0.0561], ["Si", 0.1666, 0.1672, 0.055], ["Si", 0.3333, 0.4998, 0.0551], ["Si", 0.4996, 0.8322, 0.0568], ["Si", 0.4989, 0.3336, 0.0546], ["Si", 0.6663, 0.6663, 0.055], ["Si", 0.8334, 0.0002, 0.0554], ["Si", 0.6671, 0.1678, 0.0563], ["Si", 0.8326, 0.4997, 0.0557], ["Si", 0.9999, 0.8341, 0.0559], ["Si", 0.9999, 0.3334, 0.0558], ["C", 0.1667, 0.5, 0.0693], ["C", 0.3333, 0.8333, 0.0693], ["C", 0.1667, 1.0, 0.0693], ["C", 0.3333, 0.3333, 0.0693], ["C", 0.5, 0.6667, 0.0693], ["C", 0.5, 0.1667, 0.0693], ["C", 0.6667, 0.5, 0.0693], ["C", 0.8333, 0.8333, 0.0693], ["C", 0.6667, 1.0, 0.0693], ["C", 0.8333, 0.3333, 0.0693], ["C", 0.0, 0.6667, 0.0693], ["C", 0.0, 0.1667, 0.0693], ["Si", 0.1667, 0.5, 0.1111], ["Si", 0.3333, 0.8333, 0.1111], ["Si", 0.1667, 1.0, 0.1111], ["Si", 0.3333, 0.3333, 0.1111], ["Si", 0.5, 0.6667, 0.1111], ["Si", 0.5, 0.1667, 0.1111], ["Si", 0.6667, 0.5, 0.1111], ["Si", 0.8333, 0.8333, 0.1111], ["Si", 0.6667, 1.0, 0.1111], ["Si", 0.8333, 0.3333, 0.1111], ["Si", 0.0, 0.6667, 0.1111], ["Si", 0.0, 0.1667, 0.1111], ["C", 0.1667, 0.6667, 0.125], ["C", 0.3333, 0.0, 0.125], ["C", 0.1667, 0.1667, 0.125], ["C", 0.3333, 0.5, 0.125], ["C", 0.5, 0.8333, 0.125], ["C", 0.5, 0.3333, 0.125], ["C", 0.6667, 0.6667, 0.125], ["C", 0.8333, 0.0, 0.125], ["C", 0.6667, 0.1667, 0.125], ["C", 0.8333, 0.5, 0.125], ["C", 0.0, 0.8333, 0.125], ["C", 0.0, 0.3333, 0.125], ["Si", 0.1667, 0.6667, 0.1666], ["Si", 0.3333, 0.0, 0.1666], ["Si", 0.1667, 0.1667, 0.1666], ["Si", 0.3333, 0.5, 0.1666], ["Si", 0.5, 0.8333, 0.1666], ["Si", 0.5, 0.3333, 0.1666], ["Si", 0.6667, 0.6667, 0.1666], ["Si", 0.8333, 0.0, 0.1666], ["Si", 0.6667, 0.1667, 0.1666], ["Si", 0.8333, 0.5, 0.1666], ["Si", 0.0, 0.8333, 0.1666], ["Si", 0.0, 0.3333, 0.1666], ["C", 1.0, 0.5, 0.1803], ["C", 0.1667, 0.8333, 0.1803], ["C", 0.0, 0.0, 0.1803], ["C", 0.1667, 0.3333, 0.1803], ["C", 0.3333, 0.6667, 0.1803], ["C", 0.3333, 0.1667, 0.1803], ["C", 0.5, 0.5, 0.1803], ["C", 0.6667, 0.8333, 0.1803], ["C", 0.5, 1.0, 0.1803], ["C", 0.6667, 0.3333, 0.1803], ["C", 0.8333, 0.6667, 0.1803], ["C", 0.8333, 0.1667, 0.1803], ["Si", 1.0, 0.5, 0.2221], ["Si", 0.1667, 0.8333, 0.2221], ["Si", 0.0, 0.0, 0.2221], ["Si", 0.1667, 0.3333, 0.2221], ["Si", 0.3333, 0.6667, 0.2221], ["Si", 0.3333, 0.1667, 0.2221], ["Si", 0.5, 0.5, 0.2221], ["Si", 0.6667, 0.8333, 0.2221], ["Si", 0.5, 1.0, 0.2221], ["Si", 0.6667, 0.3333, 0.2221], ["Si", 0.8333, 0.6667, 0.2221], ["Si", 0.8333, 0.1667, 0.2221], ["C", 0.1667, 0.6667, 0.236], ["C", 0.3333, 0.0, 0.236], ["C", 0.1667, 0.1667, 0.236], ["C", 0.3333, 0.5, 0.236], ["C", 0.5, 0.8333, 0.236], ["C", 0.5, 0.3333, 0.236], ["C", 0.6667, 0.6667, 0.236], ["C", 0.8333, 0.0, 0.236], ["C", 0.6667, 0.1667, 0.236], ["C", 0.8333, 0.5, 0.236], ["C", 0.0, 0.8333, 0.236], ["C", 0.0, 0.3333, 0.236], ["H", 0.1667, 0.6667, 0.2596], ["H", 0.3333, 0.0, 0.2596], ["H", 0.1667, 0.1667, 0.2596], ["H", 0.3333, 0.5, 0.2596], ["H", 0.5, 0.8333, 0.2596], ["H", 0.5, 0.3333, 0.2596], ["H", 0.6667, 0.6667, 0.2596], ["H", 0.8333, 0.0, 0.2596], ["H", 0.6667, 0.1667, 0.2596], ["H", 0.8333, 0.5, 0.2596], ["H", 0.0, 0.8333, 0.2596], ["H", 0.0, 0.3333, 0.2596], ["O", 0.4998, 0.98, 0.9688], ["O", 0.8568, 0.6728, 0.9645], ["O", 0.0473, 0.5949, 0.7119], ["La", 0.2656, 0.7661, 0.6738], ["Si", 0.4466, 0.8243, 0.7313], ["Si", 0.1317, 0.6657, 0.7426], ["O", 0.6376, 0.8363, 0.9637], ["O", 0.0497, 0.3347, 0.6877], ["O", 0.9983, 0.8843, 0.7057], ["O", 0.8247, 0.0493, 0.7899], ["O", 0.4276, 0.4005, 0.8456], ["O", 0.1671, 0.8697, 0.64], ["O", 0.8645, 0.6265, 0.9013], ["O", 0.3267, 0.1663, 0.6394], ["O", 0.0572, 0.0348, 0.7783], ["O", 0.4561, 0.1806, 0.759], ["Si", 0.1392, 0.5693, 0.8584], ["O", 0.9763, 0.4797, 0.9638], ["La", 0.2954, 0.4714, 0.9235], ["O", 0.5002, 0.2024, 0.8834], ["O", 0.1612, 0.8561, 0.965], ["N", 0.1768, 0.5582, 0.762], ["O", 0.2734, 0.1062, 0.8153], ["O", 0.5194, 0.5467, 0.8946], ["Si", 0.8255, 0.3328, 0.9509], ["O", 0.654, 0.4555, 0.7562], ["O", 0.6606, 0.3304, 0.6414], ["O", 0.0146, 0.4831, 0.6413], ["N", 0.1376, 0.951, 0.9109], ["O", 0.2512, 0.3684, 0.7334], ["O", 0.9232, 0.0844, 0.7347], ["O", 0.8853, 0.3384, 0.788], ["La", 0.9233, 0.1361, 0.9117], ["O", 0.2816, 0.8181, 0.7324], ["O", 0.1663, 0.1401, 0.6839], ["Si", 0.0079, 0.3324, 0.6536], ["O", 0.4032, 0.5319, 0.7793], ["La", 0.8324, 0.6656, 0.7242], ["O", 0.4809, 0.302, 0.7078], ["O", 0.0237, 0.7018, 0.7612], ["O", 0.5106, 0.8749, 0.7635], ["Si", 0.3083, 0.5215, 0.7505], ["La", 0.212, 0.0508, 0.729], ["Si", 0.8871, 0.9858, 0.765], ["La", 0.8784, 0.5453, 0.8007], ["O", 0.4782, 0.977, 0.6406], ["Si", 0.5435, 0.5598, 0.8586], ["O", 0.7076, 0.5925, 0.85], ["O", 0.1581, 0.3424, 0.9629], ["O", 0.3379, 0.654, 0.6415], ["La", 0.3705, 0.7119, 0.8083], ["O", 0.6812, 0.6857, 0.6879], ["N", 0.3076, 0.1427, 0.9602], ["O", 0.6829, 0.8195, 0.6401], ["La", 0.0725, 0.686, 0.9244], ["O", 0.0388, 0.0602, 0.8391], ["O", 0.7946, 0.8925, 0.8949], ["O", 0.2411, 0.7349, 0.8487], ["O", 0.5239, 0.9551, 0.8231], ["La", 0.9731, 0.2488, 0.8258], ["O", 0.8151, 0.6665, 0.6398], ["Si", 0.6736, 0.6694, 0.6532], ["O", 0.0227, 0.8289, 0.8183], ["Si", 0.1535, 0.9984, 0.9466], ["La", 0.9529, 0.3298, 0.7354], ["O", 0.8072, 0.8164, 0.7578], ["N", 0.7058, 0.2574, 0.7261], ["La", 0.5944, 0.9227, 0.868], ["La", 0.461, 0.3508, 0.796], ["O", 0.0326, 0.0026, 0.6409], ["Si", 0.1941, 0.0324, 0.6588], ["N", 0.6723, 0.3232, 0.9621], ["La", 0.8872, 0.0014, 0.6838], ["La", 0.5792, 0.1579, 0.6768], ["Si", 0.4938, 0.8442, 0.9496], ["La", 0.3261, 0.3878, 0.6832], ["O", 0.35, 0.6932, 0.9637], ["O", 0.5137, 0.9116, 0.7015], ["O", 0.6568, 0.3373, 0.8175], ["Si", 0.0996, 0.0004, 0.8115], ["O", 0.5234, 0.5253, 0.6407], ["O", 0.5244, 0.6912, 0.8456], ["O", 0.1576, 0.3377, 0.6388], ["O", 0.8362, 0.1893, 0.9642], ["O", 0.814, 0.1656, 0.8652], ["La", 0.7324, 0.3732, 0.87], ["La", 0.9229, 0.8121, 0.866], ["O", 0.4021, 0.6515, 0.725], ["O", 0.1828, 0.4686, 0.8388], ["La", 0.7054, 0.68, 0.9303], ["O", 0.1489, 0.5516, 0.8944], ["N", 0.4831, 0.8807, 0.9152], ["Si", 0.5824, 0.3044, 0.736], ["O", 0.9673, 0.5105, 0.8481], ["O", 0.008, 0.9962, 0.9626], ["O", 0.2901, 0.999, 0.6844], ["La", 0.4845, 0.1252, 0.93], ["O", 0.4972, 0.5159, 0.9613], ["La", 0.6307, 0.1147, 0.7862], ["O", 0.1547, 0.26, 0.8973], ["O", 0.833, 0.3144, 0.9161], ["N", 0.8551, 0.1775, 0.6447], ["La", 0.2773, 0.171, 0.8689]]}, "structure_after_r2scan": {"lattice_angstrom": [[9.228, 5.328, 0.0], [-9.228, 5.328, 0.0], [0.0, 0.0, 45.345]], "sites_fractional": [["Si", 0.0023, 0.498, 0.6048], ["Si", 0.1674, 0.8392, 0.6039], ["Si", 0.0054, 0.9998, 0.6044], ["Si", 0.167, 0.3329, 0.6023], ["Si", 0.3364, 0.6643, 0.6058], ["Si", 0.3362, 0.168, 0.6028], ["Si", 0.5023, 0.5008, 0.6029], ["Si", 0.6693, 0.8326, 0.6037], ["Si", 0.4977, 0.9953, 0.6052], ["Si", 0.6673, 0.3314, 0.6059], ["Si", 0.833, 0.6648, 0.6035], ["Si", 0.8334, 0.1651, 0.6063], ["C", 0.1688, 0.669, 0.5923], ["C", 0.3347, 0.0009, 0.5898], ["C", 0.1681, 0.1667, 0.5899], ["C", 0.3348, 0.4989, 0.5903], ["C", 0.5017, 0.831, 0.5909], ["C", 0.5023, 0.3344, 0.5906], ["C", 0.6678, 0.6661, 0.5893], ["C", 0.8367, 0.9999, 0.5917], ["C", 0.6663, 0.1638, 0.5915], ["C", 0.8357, 0.4991, 0.5915], ["C", 0.999, 0.8319, 0.5902], ["C", 0.9997, 0.3322, 0.5898], ["Si", 0.167, 0.6673, 0.5496], ["Si", 0.3338, 0.0001, 0.5486], ["Si", 0.1665, 0.1664, 0.5485], ["Si", 0.3338, 0.5001, 0.5487], ["Si", 0.5003, 0.8328, 0.5492], ["Si", 0.5004, 0.3333, 0.5489], ["Si", 0.6666, 0.6665, 0.5483], ["Si", 0.834, 0.0002, 0.5493], ["Si", 0.6667, 0.166, 0.5497], ["Si", 0.8338, 0.4995, 0.5493], ["Si", 0.9995, 0.8329, 0.5487], ["Si", 0.9991, 0.3328, 0.5487], ["C", 0.1667, 0.5, 0.5351], ["C", 0.3333, 0.8333, 0.5351], ["C", 0.1667, 1.0, 0.5351], ["C", 0.3333, 0.3333, 0.5351], ["C", 0.5, 0.6667, 0.5351], ["C", 0.5, 0.1667, 0.5351], ["C", 0.6667, 0.5, 0.5351], ["C", 0.8333, 0.8333, 0.5351], ["C", 0.6667, 1.0, 0.5351], ["C", 0.8333, 0.3333, 0.5351], ["C", 0.0, 0.6667, 0.5351], ["C", 0.0, 0.1667, 0.5351], ["Si", 0.1667, 0.5, 0.4933], ["Si", 0.3333, 0.8333, 0.4933], ["Si", 0.1667, 1.0, 0.4933], ["Si", 0.3333, 0.3333, 0.4933], ["Si", 0.5, 0.6667, 0.4933], ["Si", 0.5, 0.1667, 0.4933], ["Si", 0.6667, 0.5, 0.4933], ["Si", 0.8333, 0.8333, 0.4933], ["Si", 0.6667, 1.0, 0.4933], ["Si", 0.8333, 0.3333, 0.4933], ["Si", 0.0, 0.6667, 0.4933], ["Si", 0.0, 0.1667, 0.4933], ["C", 0.1667, 0.6667, 0.4794], ["C", 0.3333, 0.0, 0.4794], ["C", 0.1667, 0.1667, 0.4794], ["C", 0.3333, 0.5, 0.4794], ["C", 0.5, 0.8333, 0.4794], ["C", 0.5, 0.3333, 0.4794], ["C", 0.6667, 0.6667, 0.4794], ["C", 0.8333, 0.0, 0.4794], ["C", 0.6667, 0.1667, 0.4794], ["C", 0.8333, 0.5, 0.4794], ["C", 0.0, 0.8333, 0.4794], ["C", 0.0, 0.3333, 0.4794], ["Si", 0.1667, 0.6667, 0.4378], ["Si", 0.3333, 0.0, 0.4378], ["Si", 0.1667, 0.1667, 0.4378], ["Si", 0.3333, 0.5, 0.4378], ["Si", 0.5, 0.8333, 0.4378], ["Si", 0.5, 0.3333, 0.4378], ["Si", 0.6667, 0.6667, 0.4378], ["Si", 0.8333, 0.0, 0.4378], ["Si", 0.6667, 0.1667, 0.4378], ["Si", 0.8333, 0.5, 0.4378], ["Si", 0.0, 0.8333, 0.4378], ["Si", 0.0, 0.3333, 0.4378], ["C", 1.0, 0.5, 0.424], ["C", 0.1667, 0.8333, 0.424], ["C", 0.0, 0.0, 0.424], ["C", 0.1667, 0.3333, 0.424], ["C", 0.3333, 0.6667, 0.424], ["C", 0.3333, 0.1667, 0.424], ["C", 0.5, 0.5, 0.424], ["C", 0.6667, 0.8333, 0.424], ["C", 0.5, 1.0, 0.424], ["C", 0.6667, 0.3333, 0.424], ["C", 0.8333, 0.6667, 0.424], ["C", 0.8333, 0.1667, 0.424], ["Si", 1.0, 0.5, 0.3822], ["Si", 0.1667, 0.8333, 0.3822], ["Si", 0.0, 0.0, 0.3822], ["Si", 0.1667, 0.3333, 0.3822], ["Si", 0.3333, 0.6667, 0.3822], ["Si", 0.3333, 0.1667, 0.3822], ["Si", 0.5, 0.5, 0.3822], ["Si", 0.6667, 0.8333, 0.3822], ["Si", 0.5, 1.0, 0.3822], ["Si", 0.6667, 0.3333, 0.3822], ["Si", 0.8333, 0.6667, 0.3822], ["Si", 0.8333, 0.1667, 0.3822], ["C", 0.1667, 0.6667, 0.3683], ["C", 0.3333, 0.0, 0.3683], ["C", 0.1667, 0.1667, 0.3683], ["C", 0.3333, 0.5, 0.3683], ["C", 0.5, 0.8333, 0.3683], ["C", 0.5, 0.3333, 0.3683], ["C", 0.6667, 0.6667, 0.3683], ["C", 0.8333, 0.0, 0.3683], ["C", 0.6667, 0.1667, 0.3683], ["C", 0.8333, 0.5, 0.3683], ["C", 0.0, 0.8333, 0.3683], ["C", 0.0, 0.3333, 0.3683], ["H", 0.1667, 0.6667, 0.3447], ["H", 0.3333, 0.0, 0.3447], ["H", 0.1667, 0.1667, 0.3447], ["H", 0.3333, 0.5, 0.3447], ["H", 0.5, 0.8333, 0.3447], ["H", 0.5, 0.3333, 0.3447], ["H", 0.6667, 0.6667, 0.3447], ["H", 0.8333, 0.0, 0.3447], ["H", 0.6667, 0.1667, 0.3447], ["H", 0.8333, 0.5, 0.3447], ["H", 0.0, 0.8333, 0.3447], ["H", 0.0, 0.3333, 0.3447], ["Si", 0.9941, 0.4969, 0.0008], ["Si", 0.1658, 0.8381, 0.0013], ["Si", 0.0008, 0.0007, 0.9994], ["Si", 0.1634, 0.3339, 0.9983], ["Si", 0.333, 0.6677, 0.0006], ["Si", 0.3289, 0.166, 0.9976], ["Si", 0.4983, 0.5018, 0.9972], ["Si", 0.6622, 0.8329, 0.0008], ["Si", 0.4989, 0.999, 0.0046], ["Si", 0.6623, 0.3324, 0.9992], ["Si", 0.8375, 0.6673, 1.0], ["Si", 0.8319, 0.1688, 0.0008], ["C", 0.1639, 0.6667, 0.0123], ["C", 0.3326, 0.002, 0.0147], ["C", 0.1644, 0.168, 0.0131], ["C", 0.3318, 0.5005, 0.0127], ["C", 0.4977, 0.8306, 0.0159], ["C", 0.4961, 0.3339, 0.012], ["C", 0.6671, 0.6675, 0.0125], ["C", 0.8323, 0.0003, 0.0122], ["C", 0.6658, 0.1673, 0.015], ["C", 0.8305, 0.4989, 0.0144], ["C", 0.9996, 0.8357, 0.0147], ["C", 0.9988, 0.3337, 0.0142], ["Si", 0.1659, 0.6663, 0.0553], ["Si", 0.3328, 0.001, 0.0559], ["Si", 0.1666, 0.1671, 0.0548], ["Si", 0.3332, 0.4996, 0.0548], ["Si", 0.4995, 0.8319, 0.0566], ["Si", 0.4989, 0.3333, 0.0544], ["Si", 0.6665, 0.6663, 0.0549], ["Si", 0.8336, 0.0001, 0.0552], ["Si", 0.667, 0.1676, 0.056], ["Si", 0.8324, 0.4994, 0.0556], ["Si", 0.9999, 0.8341, 0.0558], ["Si", 0.9999, 0.3333, 0.0556], ["C", 0.1667, 0.5, 0.0693], ["C", 0.3333, 0.8333, 0.0693], ["C", 0.1667, 1.0, 0.0693], ["C", 0.3333, 0.3333, 0.0693], ["C", 0.5, 0.6667, 0.0693], ["C", 0.5, 0.1667, 0.0693], ["C", 0.6667, 0.5, 0.0693], ["C", 0.8333, 0.8333, 0.0693], ["C", 0.6667, 1.0, 0.0693], ["C", 0.8333, 0.3333, 0.0693], ["C", 0.0, 0.6667, 0.0693], ["C", 0.0, 0.1667, 0.0693], ["Si", 0.1667, 0.5, 0.1111], ["Si", 0.3333, 0.8333, 0.1111], ["Si", 0.1667, 1.0, 0.1111], ["Si", 0.3333, 0.3333, 0.1111], ["Si", 0.5, 0.6667, 0.1111], ["Si", 0.5, 0.1667, 0.1111], ["Si", 0.6667, 0.5, 0.1111], ["Si", 0.8333, 0.8333, 0.1111], ["Si", 0.6667, 1.0, 0.1111], ["Si", 0.8333, 0.3333, 0.1111], ["Si", 0.0, 0.6667, 0.1111], ["Si", 0.0, 0.1667, 0.1111], ["C", 0.1667, 0.6667, 0.125], ["C", 0.3333, 0.0, 0.125], ["C", 0.1667, 0.1667, 0.125], ["C", 0.3333, 0.5, 0.125], ["C", 0.5, 0.8333, 0.125], ["C", 0.5, 0.3333, 0.125], ["C", 0.6667, 0.6667, 0.125], ["C", 0.8333, 0.0, 0.125], ["C", 0.6667, 0.1667, 0.125], ["C", 0.8333, 0.5, 0.125], ["C", 0.0, 0.8333, 0.125], ["C", 0.0, 0.3333, 0.125], ["Si", 0.1667, 0.6667, 0.1666], ["Si", 0.3333, 0.0, 0.1666], ["Si", 0.1667, 0.1667, 0.1666], ["Si", 0.3333, 0.5, 0.1666], ["Si", 0.5, 0.8333, 0.1666], ["Si", 0.5, 0.3333, 0.1666], ["Si", 0.6667, 0.6667, 0.1666], ["Si", 0.8333, 0.0, 0.1666], ["Si", 0.6667, 0.1667, 0.1666], ["Si", 0.8333, 0.5, 0.1666], ["Si", 0.0, 0.8333, 0.1666], ["Si", 0.0, 0.3333, 0.1666], ["C", 1.0, 0.5, 0.1803], ["C", 0.1667, 0.8333, 0.1803], ["C", 0.0, 0.0, 0.1803], ["C", 0.1667, 0.3333, 0.1803], ["C", 0.3333, 0.6667, 0.1803], ["C", 0.3333, 0.1667, 0.1803], ["C", 0.5, 0.5, 0.1803], ["C", 0.6667, 0.8333, 0.1803], ["C", 0.5, 1.0, 0.1803], ["C", 0.6667, 0.3333, 0.1803], ["C", 0.8333, 0.6667, 0.1803], ["C", 0.8333, 0.1667, 0.1803], ["Si", 1.0, 0.5, 0.2221], ["Si", 0.1667, 0.8333, 0.2221], ["Si", 0.0, 0.0, 0.2221], ["Si", 0.1667, 0.3333, 0.2221], ["Si", 0.3333, 0.6667, 0.2221], ["Si", 0.3333, 0.1667, 0.2221], ["Si", 0.5, 0.5, 0.2221], ["Si", 0.6667, 0.8333, 0.2221], ["Si", 0.5, 1.0, 0.2221], ["Si", 0.6667, 0.3333, 0.2221], ["Si", 0.8333, 0.6667, 0.2221], ["Si", 0.8333, 0.1667, 0.2221], ["C", 0.1667, 0.6667, 0.236], ["C", 0.3333, 0.0, 0.236], ["C", 0.1667, 0.1667, 0.236], ["C", 0.3333, 0.5, 0.236], ["C", 0.5, 0.8333, 0.236], ["C", 0.5, 0.3333, 0.236], ["C", 0.6667, 0.6667, 0.236], ["C", 0.8333, 0.0, 0.236], ["C", 0.6667, 0.1667, 0.236], ["C", 0.8333, 0.5, 0.236], ["C", 0.0, 0.8333, 0.236], ["C", 0.0, 0.3333, 0.236], ["H", 0.1667, 0.6667, 0.2596], ["H", 0.3333, 0.0, 0.2596], ["H", 0.1667, 0.1667, 0.2596], ["H", 0.3333, 0.5, 0.2596], ["H", 0.5, 0.8333, 0.2596], ["H", 0.5, 0.3333, 0.2596], ["H", 0.6667, 0.6667, 0.2596], ["H", 0.8333, 0.0, 0.2596], ["H", 0.6667, 0.1667, 0.2596], ["H", 0.8333, 0.5, 0.2596], ["H", 0.0, 0.8333, 0.2596], ["H", 0.0, 0.3333, 0.2596], ["O", 0.5004, 0.9787, 0.9688], ["O", 0.8573, 0.672, 0.9646], ["O", 0.0605, 0.5955, 0.7113], ["La", 0.2696, 0.7664, 0.6742], ["Si", 0.4472, 0.8316, 0.7317], ["Si", 0.1347, 0.669, 0.7427], ["O", 0.6387, 0.8354, 0.9637], ["O", 0.0412, 0.3218, 0.6876], ["O", 0.9965, 0.8823, 0.7045], ["O", 0.8309, 0.055, 0.7893], ["O", 0.4373, 0.4031, 0.8452], ["O", 0.167, 0.8674, 0.6401], ["O", 0.8716, 0.6269, 0.9014], ["O", 0.3268, 0.165, 0.6393], ["O", 0.0591, 0.0311, 0.7776], ["O", 0.4589, 0.1821, 0.7585], ["Si", 0.1452, 0.5654, 0.8586], ["O", 0.9749, 0.4782, 0.9637], ["La", 0.3016, 0.4677, 0.924], ["O", 0.5053, 0.2016, 0.8833], ["O", 0.163, 0.8549, 0.9649], ["N", 0.183, 0.5678, 0.7634], ["O", 0.2775, 0.1093, 0.8143], ["O", 0.5262, 0.5436, 0.8948], ["Si", 0.8241, 0.3315, 0.9508], ["O", 0.6579, 0.4558, 0.756], ["O", 0.6608, 0.3304, 0.6411], ["O", 0.0118, 0.4799, 0.6413], ["N", 0.145, 0.9498, 0.9107], ["O", 0.2512, 0.3772, 0.733], ["O", 0.9294, 0.0871, 0.7344], ["O", 0.8903, 0.3409, 0.7879], ["La", 0.9298, 0.139, 0.9121], ["O", 0.2824, 0.8262, 0.7332], ["O", 0.1702, 0.1397, 0.6842], ["Si", 0.0054, 0.3292, 0.6535], ["O", 0.4104, 0.5373, 0.7785], ["La", 0.826, 0.6662, 0.7241], ["O", 0.485, 0.3048, 0.7075], ["O", 0.0197, 0.7007, 0.7597], ["O", 0.513, 0.8817, 0.7638], ["Si", 0.3112, 0.5293, 0.7506], ["La", 0.2103, 0.0426, 0.7293], ["Si", 0.8899, 0.9878, 0.7646], ["La", 0.884, 0.5472, 0.8006], ["O", 0.4797, 0.9771, 0.6405], ["Si", 0.5514, 0.5618, 0.8587], ["O", 0.7165, 0.5973, 0.85], ["O", 0.157, 0.3405, 0.9627], ["O", 0.336, 0.6528, 0.6414], ["La", 0.3786, 0.7159, 0.8087], ["O", 0.6672, 0.6701, 0.6879], ["N", 0.3094, 0.1422, 0.9601], ["O", 0.6811, 0.817, 0.6403], ["La", 0.08, 0.6852, 0.9241], ["O", 0.0425, 0.0606, 0.8384], ["O", 0.8025, 0.8944, 0.8955], ["O", 0.2442, 0.7321, 0.8492], ["O", 0.5324, 0.9577, 0.8236], ["La", 0.9774, 0.252, 0.8262], ["O", 0.8119, 0.6645, 0.6398], ["Si", 0.6698, 0.6658, 0.6532], ["O", 0.0312, 0.8301, 0.8183], ["Si", 0.1565, 0.9971, 0.9465], ["La", 0.9568, 0.3331, 0.7358], ["O", 0.8043, 0.8186, 0.7573], ["N", 0.7107, 0.2605, 0.7256], ["La", 0.6014, 0.9254, 0.8685], ["La", 0.4666, 0.355, 0.7953], ["O", 0.0343, 0.0028, 0.6409], ["Si", 0.1952, 0.0311, 0.6589], ["N", 0.6708, 0.3216, 0.9619], ["La", 0.894, 0.0123, 0.6837], ["La", 0.5801, 0.1593, 0.6766], ["Si", 0.4954, 0.8436, 0.9497], ["La", 0.3293, 0.3881, 0.6838], ["O", 0.3506, 0.6925, 0.9634], ["O", 0.5142, 0.9176, 0.7018], ["O", 0.6617, 0.3407, 0.8173], ["Si", 0.1036, 0.0011, 0.811], ["O", 0.5202, 0.5229, 0.6401], ["O", 0.5311, 0.6931, 0.8463], ["O", 0.1565, 0.3368, 0.6388], ["O", 0.8353, 0.1884, 0.9641], ["O", 0.8199, 0.1645, 0.8657], ["La", 0.737, 0.378, 0.8702], ["La", 0.932, 0.8155, 0.8663], ["O", 0.4016, 0.6591, 0.7249], ["O", 0.1913, 0.4669, 0.8389], ["La", 0.711, 0.6812, 0.9305], ["O", 0.1539, 0.547, 0.8947], ["N", 0.488, 0.8828, 0.9154], ["Si", 0.5858, 0.3047, 0.7357], ["O", 0.973, 0.5038, 0.848], ["O", 0.0103, 0.9953, 0.9623], ["O", 0.2918, 0.9982, 0.6842], ["La", 0.4845, 0.122, 0.9296], ["O", 0.4996, 0.5166, 0.9613], ["La", 0.6358, 0.1196, 0.7866], ["O", 0.1627, 0.2588, 0.8974], ["O", 0.8327, 0.3143, 0.916], ["N", 0.8532, 0.175, 0.6441], ["La", 0.2845, 0.1731, 0.8678]]}, "definitions": "The barrier for holes is the channel's valence edge less the insulator's, and that for electrons is the insulator's conduction edge less the channel's. By our own rule, the glass's valence edge passes over one filled level for every 20 anions, which in oxides usually puts it 0.2 to 0.7 eV under the highest, and with nitrogen can put it further. Its conduction edge passes over up to as many empty levels that are spread over fewer than ten atoms.", "run_times": ["r²SCAN and HSE06 on the channel's crystal (8 atoms): 8 s on 16 vCPUs (Intel Xeon).", "melt, quench and vibrations of the glass with PET-MAD, 6 runs (105 atoms): 1,453 to 2,570 s each on 4 vCPUs (AMD EPYC, Intel Xeon).", "r²SCAN relaxation of the glass in the DFT code, 6 runs (105 atoms): 165 to 677 s each on 16 vCPUs (AMD EPYC).", "levels of the glass in the DFT code, once with HSE06 and twice with dielectric-dependent PBE0, 6 runs (105 atoms): 251 to 598 s each on 16 vCPUs (AMD EPYC, Intel Xeon).", "melt and quench of the insulator on the channel with PET-MAD, 10 runs (271 atoms): 1,059 to 2,061 s each on 16 vCPUs (AMD EPYC).", "r²SCAN relaxation of the stack in the DFT code, 10 runs (367 atoms): 208 to 428 s each on 16 vCPUs (AMD EPYC, Intel Xeon)."]}